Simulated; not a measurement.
{"formula": "Cs3K3CdCl8", "space_group": "R-3m", "property": "electric field gradients and quadrupole couplings", "method": {"name": "r²SCAN+rVV10", "program": "dft", "known_error": "In our tests on 74 crystals, 83 quadrupole couplings of various elements lay typically 10% from the measured ones, and within 25% four times in five, though small ones can be far off."}, "notes": ["The gradients are for atoms at rest. Vzz is the tensor's principal value of largest size. A coupling is the size of eQVzz/h, for the isotope's tabulated quadrupole moment Q (Stone, IAEA, INDC(NDS)-0833, 2021). A site's number counts its element's sites in the structure's order.", "The remaining notes are on the crystal's structure and ground state.", "The gap of a halide in r²SCAN+rVV10 is typically 25 to 35% too narrow, by our tests."], "structure": {"cell": {"a": 8.893, "c": 23.658}, "sites": [["Cs", "9d", 0.5, 0, 0.5], ["K", "9e", 0.5, 0, 0], ["Cd", "3a", 0, 0, 0], ["Cl", "6c", 0, 0, 0.2605], ["Cl", "18h", 0.1436, 0.8564, 0.0637]], "relaxed_in": "r²SCAN+rVV10", "starting_structure": "a calculated one from the Alexandria database"}, "values": {"sites": {"Cs": {"Vzz_1e21_V_per_m2": -10.4, "asymmetry": 0.34, "isotope": "133Cs", "quadrupole_coupling_size_MHz": 0.866, "highest_NQR_line_MHz": 0.183}, "K": {"Vzz_1e21_V_per_m2": 1.5, "asymmetry": 0.39, "isotope": "39K", "quadrupole_coupling_size_MHz": 2.19, "highest_NQR_line_MHz": 1.12}, "Cd": {"Vzz_1e21_V_per_m2": 0.81, "asymmetry": 0.0}, "Cl1": {"Vzz_1e21_V_per_m2": 0.44, "asymmetry": 0.0, "Vzz_axis": "along c", "isotope": "35Cl", "quadrupole_coupling_size_MHz": 0.862, "highest_NQR_line_MHz": 0.431}, "Cl2": {"Vzz_1e21_V_per_m2": 6.14, "asymmetry": 0.08, "Vzz_axis": "towards a neighbouring Cd", "isotope": "35Cl", "quadrupole_coupling_size_MHz": 12.1, "highest_NQR_line_MHz": 6.07}}}, "ground_state": {"method": "r²SCAN+rVV10", "program": "dft", "energy_above_hull_meV_per_atom": 56, "magnetic_order": "none"}, "notes_on_the_results": {"notes": ["By Löwdin's projections, Cl1's p orbital along the axis of Vzz holds 1.87 electrons, and the two across it 1.88 each on average; Cl2's p orbital along the axis of Vzz holds 1.86 electrons, and the two across it 1.90 each on average. These counts move charge from anions to cations, so they compare only between sites with like neighbours, and to about 0.03 electron. In our tests an imbalance of under 0.2 electron followed the gradient poorly."]}, "run_times": {"this_property": ["r²SCAN+rVV10 single point with electric field gradients (15 atoms, 108 k-points): 14 s on 16 vCPUs (Intel Xeon).", "r²SCAN+rVV10 single point (15 atoms, 108 k-points): 13 s on 16 vCPUs (Intel Xeon).", "Together these used 7.2 vCPU-minutes."]}}